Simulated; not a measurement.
{"formula": "LiCdAs", "space_group": "F-43m", "property": "Bader charges", "method": {"name": "r²SCAN, with Bader's analysis of the density", "program": "our DFT code", "known_error": "In our tests on over 100 crystals, our DFT code's and VASP's mean charges of an element differed by 0.01 e in the median, and by about 0.3 e at most, in perchlorates, where our DFT code's match a calculation with all the electrons."}, "notes": ["A Bader charge is not an oxidation state: in a salt it's usually smaller, and in an alloy it also counts how the atoms share the space.", "Our own script averages the atoms' charges, and gives any maximum of the density on a bond between two like atoms of a non-metal or metalloid to those atoms."], "caution": "The crystal's structure or ground state is in some doubt; see the notes after the results.", "values": {"mean_charges_e": {"Li": 0.88, "Cd": 0.44, "As": -1.32}, "mean_basin_volumes_Å3": {"Li": 3.9, "Cd": 23.6, "As": 34.4}}, "structure": {"cell": {"a": 6.278}, "sites": [["Li", "4a", 0, 0, 0], ["Cd", "4b", 0.5, 0.5, 0.5], ["As", "4c", 0.25, 0.25, 0.25]], "relaxed_in": "r²SCAN", "starting_structure": "a calculated one from the Materials Project"}, "ground_state": {"method": "r²SCAN", "program": "our DFT code", "energy_above_hull_meV_per_atom": 0, "magnetic_order": "none"}, "notes_on_the_results": {"notes": ["The remaining notes are on the crystal's structure and ground state.", "Learned potentials relaxed some other structures of this formula and put them higher, and DFT didn't calculate them, so one may still be lower.", "In r²SCAN, a gap as narrow as this crystal's is often half the real one, or less."]}, "run_times": {"this_property": ["Our DFT code, r²SCAN single point with Bader charges (3 atoms, 9×9×9 k-mesh): 4 s on 4 vCPUs (AMD EPYC)."]}}